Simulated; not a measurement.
{"series": "Responses to fields and strains: AlN with n Sc on cation sites, in a cell of 48 formula units, as a film at -2% strain", "what_changes": "the number n", "about": "These values are gathered from the members' own records, and the series may have further members that aren't given here. A pair of members is compared in the methods that have both. The methods disagree on it if two put it in opposite orders, each by more than any stated margin, and it's otherwise too close to tell if one is within that margin. Signs are counted likewise. A percentage is null where the mean size is within the margin. Agreement between methods doesn't show that they're right.", "quantities": [{"quantity": "the wurtzite phase's static permittivity along c", "methods_and_checks": ["DFT, for one domain at 0 K, from structures that the learned potential PET-MAD proposed. Each functional has its own relaxations. Against measurements, the static permittivity of stress-free cells in r²SCAN+rVV10 had errors of −35 to +15% (9 values) in AlN and its alloys."], "members": [{"member": "n = 0 (Al48N48)", "r²SCAN+rVV10": 8.81, "r²SCAN": 8.84, "PBEsol": 9.41, "LDA": 9.16}, {"member": "n = 4 (Al44Sc4N48)", "r²SCAN+rVV10": 9.46, "r²SCAN": 9.49, "PBEsol": 10.08, "LDA": 9.83}, {"member": "n = 8 (Al40Sc8N48)", "r²SCAN+rVV10": 10.17, "r²SCAN": 10.21, "PBEsol": 10.81, "LDA": 10.58}, {"member": "n = 12 (Al36Sc12N48)", "r²SCAN+rVV10": 10.96, "r²SCAN": 10.99, "PBEsol": 11.65, "LDA": 11.43}, {"member": "n = 16 (Al32Sc16N48)", "r²SCAN+rVV10": 11.62, "r²SCAN": 11.63, "PBEsol": 12.4, "LDA": 12.21}, {"member": "n = 20 (Al28Sc20N48)", "r²SCAN+rVV10": 12.31, "r²SCAN": 12.26, "PBEsol": 13.27, "LDA": 13.27}, {"member": "n = 24 (Al24Sc24N48)", "r²SCAN+rVV10": 14.43, "r²SCAN": 14.06}], "agreement": {"margin": 0.05, "all methods": {"on_each_member's_sign": {"agree": 7, "disagree": 0}, "on_each_pair's_order": {"agree": 21, "disagree": 0}}, "r²SCAN against r²SCAN+rVV10": {"on_each_member's_sign": {"agree": 7, "disagree": 0}, "on_each_pair's_order": {"agree": 21, "disagree": 0}, "mean_difference": -0.04, "mean_absolute_difference_as_percent_of_the_mean_size": 0.7, "mean_absolute_difference_in_changes_between_members_as_percent_of_their_mean_size": 5.9}, "PBEsol against r²SCAN+rVV10": {"on_each_member's_sign": {"agree": 6, "disagree": 0}, "on_each_pair's_order": {"agree": 15, "disagree": 0}, "mean_difference": 0.715, "mean_absolute_difference_as_percent_of_the_mean_size": 6.8, "mean_absolute_difference_in_changes_between_members_as_percent_of_their_mean_size": 9.4}, "LDA against r²SCAN+rVV10": {"on_each_member's_sign": {"agree": 6, "disagree": 0}, "on_each_pair's_order": {"agree": 15, "disagree": 0}, "mean_difference": 0.525, "mean_absolute_difference_as_percent_of_the_mean_size": 5.0, "mean_absolute_difference_in_changes_between_members_as_percent_of_their_mean_size": 15.2}}}, {"quantity": "the wurtzite phase's e33, in C/m²", "methods_and_checks": ["DFT, for one domain at 0 K, from structures that the learned potential PET-MAD proposed. Each functional has its own relaxations. Against measurements, the constants e of stress-free cells in r²SCAN+rVV10 had errors of −13 to +24% (14 values) in AlN and its alloys."], "members": [{"member": "n = 0 (Al48N48)", "r²SCAN+rVV10": 1.18, "r²SCAN": 1.13, "PBEsol": 1.24, "LDA": 1.3}, {"member": "n = 4 (Al44Sc4N48)", "r²SCAN+rVV10": 1.31, "r²SCAN": 1.26, "PBEsol": 1.36, "LDA": 1.43}, {"member": "n = 8 (Al40Sc8N48)", "r²SCAN+rVV10": 1.46, "r²SCAN": 1.41, "PBEsol": 1.51, "LDA": 1.59}, {"member": "n = 12 (Al36Sc12N48)", "r²SCAN+rVV10": 1.66, "r²SCAN": 1.59, "PBEsol": 1.72, "LDA": 1.83}, {"member": "n = 16 (Al32Sc16N48)", "r²SCAN+rVV10": 1.81, "r²SCAN": 1.73, "PBEsol": 1.9, "LDA": 2.04}, {"member": "n = 20 (Al28Sc20N48)", "r²SCAN+rVV10": 2.01, "r²SCAN": 1.87, "PBEsol": 2.18, "LDA": 2.43}, {"member": "n = 24 (Al24Sc24N48)", "r²SCAN+rVV10": 2.84, "r²SCAN": 2.58}], "agreement": {"margin": 0.015, "all methods": {"on_each_member's_sign": {"agree": 7, "disagree": 0}, "on_each_pair's_order": {"agree": 21, "disagree": 0}}, "r²SCAN against r²SCAN+rVV10": {"on_each_member's_sign": {"agree": 7, "disagree": 0}, "on_each_pair's_order": {"agree": 21, "disagree": 0}, "mean_difference": -0.1, "mean_absolute_difference_as_percent_of_the_mean_size": 5.7, "mean_absolute_difference_in_changes_between_members_as_percent_of_their_mean_size": 12.5}, "PBEsol against r²SCAN+rVV10": {"on_each_member's_sign": {"agree": 6, "disagree": 0}, "on_each_pair's_order": {"agree": 15, "disagree": 0}, "mean_difference": 0.08, "mean_absolute_difference_as_percent_of_the_mean_size": 5.1, "mean_absolute_difference_in_changes_between_members_as_percent_of_their_mean_size": 12.3}, "LDA against r²SCAN+rVV10": {"on_each_member's_sign": {"agree": 6, "disagree": 0}, "on_each_pair's_order": {"agree": 15, "disagree": 0}, "mean_difference": 0.198, "mean_absolute_difference_as_percent_of_the_mean_size": 12.6, "mean_absolute_difference_in_changes_between_members_as_percent_of_their_mean_size": 32.0}}}, {"quantity": "the wurtzite phase's d33 with its plane clamped, in pm/V", "methods_and_checks": ["DFT, for one domain at 0 K, from structures that the learned potential PET-MAD proposed. Each functional has its own relaxations. Against measurements, the constants d of stress-free cells in r²SCAN+rVV10 had errors of −22 to +28% (9 values) in AlN and its alloys."], "members": [{"member": "n = 0 (Al48N48)", "r²SCAN+rVV10": 2.65, "r²SCAN": 2.56, "PBEsol": 3.0, "LDA": 3.0}, {"member": "n = 4 (Al44Sc4N48)", "r²SCAN+rVV10": 3.38, "r²SCAN": 3.27, "PBEsol": 3.79, "LDA": 3.82}, {"member": "n = 8 (Al40Sc8N48)", "r²SCAN+rVV10": 4.26, "r²SCAN": 4.11, "PBEsol": 4.77, "LDA": 4.84}, {"member": "n = 12 (Al36Sc12N48)", "r²SCAN+rVV10": 5.49, "r²SCAN": 5.25, "PBEsol": 6.19, "LDA": 6.37}, {"member": "n = 16 (Al32Sc16N48)", "r²SCAN+rVV10": 6.85, "r²SCAN": 6.45, "PBEsol": 7.88, "LDA": 8.3}, {"member": "n = 20 (Al28Sc20N48)", "r²SCAN+rVV10": 8.83, "r²SCAN": 7.99, "PBEsol": 10.81, "LDA": 12.44}, {"member": "n = 24 (Al24Sc24N48)", "r²SCAN+rVV10": 17.39, "r²SCAN": 14.72}], "agreement": {"margin": 0.05, "all methods": {"on_each_member's_sign": {"agree": 7, "disagree": 0}, "on_each_pair's_order": {"agree": 21, "disagree": 0}}, "r²SCAN against r²SCAN+rVV10": {"on_each_member's_sign": {"agree": 7, "disagree": 0}, "on_each_pair's_order": {"agree": 21, "disagree": 0}, "mean_difference": -0.643, "mean_absolute_difference_as_percent_of_the_mean_size": 9.2, "mean_absolute_difference_in_changes_between_members_as_percent_of_their_mean_size": 16.4}, "PBEsol against r²SCAN+rVV10": {"on_each_member's_sign": {"agree": 6, "disagree": 0}, "on_each_pair's_order": {"agree": 15, "disagree": 0}, "mean_difference": 0.83, "mean_absolute_difference_as_percent_of_the_mean_size": 15.8, "mean_absolute_difference_in_changes_between_members_as_percent_of_their_mean_size": 24.0}, "LDA against r²SCAN+rVV10": {"on_each_member's_sign": {"agree": 6, "disagree": 0}, "on_each_pair's_order": {"agree": 15, "disagree": 0}, "mean_difference": 1.22, "mean_absolute_difference_as_percent_of_the_mean_size": 23.2, "mean_absolute_difference_in_changes_between_members_as_percent_of_their_mean_size": 46.1}}}, {"quantity": "the wurtzite phase's thickness coupling kt², in %", "methods_and_checks": ["DFT, for one domain at 0 K, from structures that the learned potential PET-MAD proposed. Each functional has its own relaxations. Against measurements, the coupling of stress-free cells in r²SCAN+rVV10 had errors of −4 to +94% (7 values) in AlN and its alloys."], "members": [{"member": "n = 0 (Al48N48)", "r²SCAN+rVV10": 3.9, "r²SCAN": 3.6, "PBEsol": 4.3, "LDA": 4.6}, {"member": "n = 4 (Al44Sc4N48)", "r²SCAN+rVV10": 5.0, "r²SCAN": 4.7, "PBEsol": 5.5, "LDA": 5.9}, {"member": "n = 8 (Al40Sc8N48)", "r²SCAN+rVV10": 6.5, "r²SCAN": 6.0, "PBEsol": 7.0, "LDA": 7.6}, {"member": "n = 12 (Al36Sc12N48)", "r²SCAN+rVV10": 8.6, "r²SCAN": 7.9, "PBEsol": 9.4, "LDA": 10.3}, {"member": "n = 16 (Al32Sc16N48)", "r²SCAN+rVV10": 10.8, "r²SCAN": 9.7, "PBEsol": 12.0, "LDA": 13.5}, {"member": "n = 20 (Al28Sc20N48)", "r²SCAN+rVV10": 14.0, "r²SCAN": 12.1, "PBEsol": 16.7, "LDA": 20.5}, {"member": "n = 24 (Al24Sc24N48)", "r²SCAN+rVV10": 27.9, "r²SCAN": 23.4}], "agreement": {"margin": 0.15, "all methods": {"on_each_member's_sign": {"agree": 7, "disagree": 0}, "on_each_pair's_order": {"agree": 21, "disagree": 0}}, "r²SCAN against r²SCAN+rVV10": {"on_each_member's_sign": {"agree": 7, "disagree": 0}, "on_each_pair's_order": {"agree": 21, "disagree": 0}, "mean_difference": -1.33, "mean_absolute_difference_as_percent_of_the_mean_size": 12.1, "mean_absolute_difference_in_changes_between_members_as_percent_of_their_mean_size": 17.4}, "PBEsol against r²SCAN+rVV10": {"on_each_member's_sign": {"agree": 6, "disagree": 0}, "on_each_pair's_order": {"agree": 15, "disagree": 0}, "mean_difference": 1.02, "mean_absolute_difference_as_percent_of_the_mean_size": 12.5, "mean_absolute_difference_in_changes_between_members_as_percent_of_their_mean_size": 19.9}, "LDA against r²SCAN+rVV10": {"on_each_member's_sign": {"agree": 6, "disagree": 0}, "on_each_pair's_order": {"agree": 15, "disagree": 0}, "mean_difference": 2.27, "mean_absolute_difference_as_percent_of_the_mean_size": 27.9, "mean_absolute_difference_in_changes_between_members_as_percent_of_their_mean_size": 50.0}}}, {"quantity": "the wurtzite phase's C33, in GPa", "methods_and_checks": ["DFT, for one domain at 0 K, from structures that the learned potential PET-MAD proposed. Each functional has its own relaxations. Against measurements, the stiffness of stress-free cells in r²SCAN+rVV10 had errors of −16 to +14% (19 values) in AlN and its alloys."], "members": [{"member": "n = 0 (Al48N48)", "r²SCAN+rVV10": 444.0, "r²SCAN": 443.0, "PBEsol": 412.0, "LDA": 432.0}, {"member": "n = 4 (Al44Sc4N48)", "r²SCAN+rVV10": 388.0, "r²SCAN": 387.0, "PBEsol": 359.0, "LDA": 375.0}, {"member": "n = 8 (Al40Sc8N48)", "r²SCAN+rVV10": 342.0, "r²SCAN": 342.0, "PBEsol": 317.0, "LDA": 329.0}, {"member": "n = 12 (Al36Sc12N48)", "r²SCAN+rVV10": 302.0, "r²SCAN": 303.0, "PBEsol": 278.0, "LDA": 287.0}, {"member": "n = 16 (Al32Sc16N48)", "r²SCAN+rVV10": 265.0, "r²SCAN": 268.0, "PBEsol": 241.0, "LDA": 246.0}, {"member": "n = 20 (Al28Sc20N48)", "r²SCAN+rVV10": 227.0, "r²SCAN": 234.0, "PBEsol": 201.0, "LDA": 196.0}, {"member": "n = 24 (Al24Sc24N48)", "r²SCAN+rVV10": 163.0, "r²SCAN": 175.0}], "agreement": {"margin": 1.5, "all methods": {"on_each_member's_sign": {"agree": 7, "disagree": 0}, "on_each_pair's_order": {"agree": 21, "disagree": 0}}, "r²SCAN against r²SCAN+rVV10": {"on_each_member's_sign": {"agree": 7, "disagree": 0}, "on_each_pair's_order": {"agree": 21, "disagree": 0}, "mean_difference": 3.0, "mean_absolute_difference_as_percent_of_the_mean_size": 1.2, "mean_absolute_difference_in_changes_between_members_as_percent_of_their_mean_size": 4.7}, "PBEsol against r²SCAN+rVV10": {"on_each_member's_sign": {"agree": 6, "disagree": 0}, "on_each_pair's_order": {"agree": 15, "disagree": 0}, "mean_difference": -26.7, "mean_absolute_difference_as_percent_of_the_mean_size": 8.1, "mean_absolute_difference_in_changes_between_members_as_percent_of_their_mean_size": 3.7}, "LDA against r²SCAN+rVV10": {"on_each_member's_sign": {"agree": 6, "disagree": 0}, "on_each_pair's_order": {"agree": 15, "disagree": 0}, "mean_difference": -17.2, "mean_absolute_difference_as_percent_of_the_mean_size": 5.2, "mean_absolute_difference_in_changes_between_members_as_percent_of_their_mean_size": 7.7}}}]}